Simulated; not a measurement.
{"reaction": "InH2(NHMe) → InH3 + HN=CH2", "what": "β-Hydride elimination from NHMe in dihydrido(methylamido)indium, in the gas", "ligands": {"NHMe": "methylamido"}, "about": "Each species is calculated as one uncharged molecule in vacuum, in its lowest form found, whatever its form in a real solid, liquid or vapour. Molecules are chosen to fill series, and some have never been made.", "series": ["β-Hydride elimination from NHMe in MH2(NHMe), in the gas", "β-Hydride elimination from X in InH2X, in the gas", "β-Hydride elimination from NHMe in In(NHMe)Z2, in the gas"], "method": {"program": "The DFT code, in Gaussian basis sets, with all electrons and scalar relativity (X2C).", "structures": "Shapes, conformers and spins were searched with the learned potential OrbMol-v2. The lowest few of each spin were then relaxed in PBE0-D3(BJ), which also gave the harmonic vibrations. That used x2c-TZVPPall on C and H, and the energies' basis on other atoms.", "energies": "Single points on those structures, each with a search for lower electronic states, in x2c-TZVPPall (quadruple zeta from K on) with added diffuse functions, and with no counterpoise correction. Open shells are unrestricted, and so is a singlet where that lowers it. Each species has the spin that is lowest in ωB97M-V, which is the main method. ωB97M(2) is a double hybrid.", "CCSD(T)": "On restricted Hartree–Fock orbitals, in x2c-TZVPPall, plus MP2's change on going to x2c-QZVPPall with added diffuse functions. Hf to Hg instead have cc-pwCVTZ-PP and cc-pwCVQZ-PP, with core potentials. The valence is correlated, with any shells just under it, and the rest is frozen. It isn't extrapolated to a complete basis.", "thermal_terms": "An ideal gas at 1 bar, of rigid rotors with PBE0-D3(BJ)'s unscaled harmonic vibrations. The entropy of modes under about 100 cm⁻¹ is damped by Grimme's formula. Only one conformer counts, so entropies and free energies of floppy molecules are rough. All the methods share these terms, and the spin–orbit shift.", "charges_and_bond_orders": "Intrinsic charges and spin populations come from the DFT code's own form of intrinsic atomic orbitals, and bond orders are Wiberg–Mayer indices in similar orbitals.", "spin_orbit_coupling": "Its shift is that of self-consistent two-component PBE0, in a triple-zeta basis with spin–orbit core potentials on heavy atoms. A light degenerate radical has its first-order lowering instead, and a free F, Cl or Br atom has its hydride's shift plus that lowering (an atom's from the DFT code's built-in PBE atom)."}, "check_against_measurements": "This kind of step is unchecked, as the check had no such case. On 16 measured enthalpies of reductive elimination (of H2, CH4, SiH4 or a halogen, mostly from groups 13 and 14), ωB97M-V is off by a mean of 11 kJ/mol (3.7%), and passes the marks that were set beforehand.", "check_of_the_search": "Of 139 random reactions that were searched again, with 2.5 times the effort and other random starts, 0 of 263 species and 2 of 32 saddles came out over 4 kJ/mol lower. The largest fall in a barrier was 41 kJ/mol (13%). The reaction enthalpies moved by a mean of 0.1 kJ/mol (0.04%). That leaves out 1 whose repeat hadn't ended.", "products_less_reactants": {"enthalpy_at_298_K_kJ_per_mol": {"ωB97M-V": 122.4, "PBE0-D3(BJ)": 135.6, "r²SCAN-D4": 133.4, "ωB97M(2)": 127.9, "CCSD(T)": 124.4}, "agreement": "The 5 values agree on its sign. They span 13 kJ/mol, or 11% of ωB97M-V's.", "its_parts_kJ_per_mol": {"ωB97M-V electronic energy": 142.0, "spin–orbit shift": -0.2, "PBE0-D3(BJ) zero-point energy": -22.9, "heating to 298 K": 3.5}, "PBE0-D3(BJ)_entropy_at_298_K_J_per_mol_K": 138, "ωB97M-V_Gibbs_energy_at_1_bar_kJ_per_mol": {"298 K": 81, "500 K": 53, "700 K": 26}, "D3(BJ)_dispersion's_part_of_PBE0's_value_kJ_per_mol": 5.6}, "barrier": {"path": "One step, in the reactant's spin, in which a hydrogen moves from the ligand's β carbon to the centre, through a four-membered ring. No other mechanism was searched, and one may be faster.", "search": "It's the lowest found in 16 tries with the learned potential OrbMol-v2, refined in PBE0-D3(BJ). It was followed downhill to both sides in PBE0-D3(BJ) too.", "check_against_measurements": "This reaction counts as unchecked, as the check had too few cases like it. A check on 9 measured activation energies (of β-hydride elimination from alkyls of B, Al and Ga, and of the decay of SiH4, Si2H6 and GeH4) missed its marks, as only 5 gave a saddle in PBE0. With ωB97M-V added for such saddles, 9 of the same cases give one, and ωB97M-V is off by a mean of 10 kJ/mol (6.3%), and most on Si2H6, whose saddle lies under its products. Its changes between like molecules are 83% off, and too few are clear for a verdict.", "from_the_separate_reactants_to_the_saddle_without_tunnelling": {"enthalpy_at_298_K_kJ_per_mol": {"ωB97M-V": 142.3, "PBE0-D3(BJ)": 139.2, "r²SCAN-D4": 127.2, "ωB97M(2)": 145.2, "CCSD(T)": 143.6}, "agreement": "The 5 values agree on its sign. They span 18 kJ/mol, or 13% of ωB97M-V's.", "its_parts_kJ_per_mol": {"ωB97M-V electronic energy": 157.1, "spin–orbit shift": 0.1, "PBE0-D3(BJ) zero-point energy": -12.7, "heating to 298 K": -2.1}, "PBE0-D3(BJ)_entropy_at_298_K_J_per_mol_K": -10, "ωB97M-V_Gibbs_energy_at_1_bar_kJ_per_mol": {"298 K": 145, "500 K": 147, "700 K": 149}, "D3(BJ)_dispersion's_part_of_PBE0's_value_kJ_per_mol": -1.0}, "saddle_in_PBE0-D3(BJ)": {"imaginary_wavenumber_cm⁻¹": 708, "breaking": [{"bond": "C–H", "length_Å": 1.72, "order": 0.3}, {"bond": "In–N", "length_Å": 2.297, "order": 0.45}], "forming": [{"bond": "In–H", "length_Å": 1.88, "order": 0.53}], "moving_hydrogen's_intrinsic_charge_e": -0.16, "centre's_intrinsic_charge_e": 0.59, "atoms_Å": "In 0.000 0.000 0.000; H -0.645 1.264 0.941; H -0.387 -0.970 -1.341; C 1.925 -1.083 1.203; N 0.724 -1.392 1.677; H 1.862 0.242 0.108; H 2.314 -1.694 0.392; H 2.683 -0.571 1.795; H 0.549 -0.904 2.551"}}, "rates": {"method": "Transition-state theory for this one path, with no tunnelling or recrossing. It's capped where the step or its reverse would outrun the collisions of hard spheres 5 Å across. It's the forward rate alone, in the high-pressure limit, so a small molecule at a reactor's pressure can be far slower, and a surface far faster. The rates aren't checked against measurements, and an error of 10 kJ/mol changes one 8-fold at 300 °C. The methods share their entropies, whose error can be tenfold too, and isn't in the spread.", "200 °C": {"log10_of_the_rate_per_s": {"ωB97M-V": -3.2, "PBE0-D3(BJ)": -2.9, "r²SCAN-D4": -1.6, "ωB97M(2)": -3.5, "CCSD(T)": -3.4}, "spread_across_methods_in_powers_of_ten": 2.0, "in_ωB97M-V": {"set_by": "the saddle", "ΔH_kJ_per_mol": 142, "log10_of_the_prefactor_of_exp(−ΔH/RT)_per_s": 12.4}}, "300 °C": {"log10_of_the_rate_per_s": {"ωB97M-V": -0.4, "PBE0-D3(BJ)": -0.1, "r²SCAN-D4": 1.0, "ωB97M(2)": -0.7, "CCSD(T)": -0.5}, "spread_across_methods_in_powers_of_ten": 1.6, "in_ωB97M-V": {"set_by": "the saddle", "ΔH_kJ_per_mol": 141, "log10_of_the_prefactor_of_exp(−ΔH/RT)_per_s": 12.5}}, "400 °C": {"log10_of_the_rate_per_s": {"ωB97M-V": 1.6, "PBE0-D3(BJ)": 1.8, "r²SCAN-D4": 2.8, "ωB97M(2)": 1.4, "CCSD(T)": 1.5}, "spread_across_methods_in_powers_of_ten": 1.4, "in_ωB97M-V": {"set_by": "the saddle", "ΔH_kJ_per_mol": 141, "log10_of_the_prefactor_of_exp(−ΔH/RT)_per_s": 12.5}}}, "species": [{"species": "InH2(NHMe)", "name": "dihydrido(methylamido)indium", "formula": "CH6InN", "spin": "singlet", "starts_relaxed": {"by the learned potential": 24, "by DFT, until clearly higher": 1}, "in_PBE0-D3(BJ)": {"bonds_to_the_centre": [{"ligand": "H", "count": 2, "distances_Å": {"In–H": 1.712}, "bond_order": 0.93, "relaxed_force_constant_N_per_m": 196, "ligand's_intrinsic_charge_e": -0.17}, {"ligand": "NHMe", "count": 1, "distances_Å": {"In–N": 2.012}, "bond_order": 1.03, "relaxed_force_constant_N_per_m": 302, "ligand's_intrinsic_charge_e": -0.34}], "angles_degrees": {"H–In–H": [131], "H–In–N": [114, 115]}, "centre's_charge_e": {"intrinsic": 0.69, "Bader": 1.23}, "dipole_moment_D": 0.39, "highest_filled_level_eV": -6.34, "orbital_gap_eV": 5.19, "zero_point_energy_kJ_per_mol": 171.5, "entropy_at_298_K_J_per_mol_K": 318, "strongest_harmonic_infrared_bands_[cm⁻¹,km/mol]": [[457, 137], [531, 197], [1141, 90], [1845, 319], [2990, 119]], "atoms_Å": "In 0.000 0.000 0.000; H -1.437 -0.674 0.643; H 0.389 0.523 -1.585; C 2.823 0.765 1.067; N 1.507 0.227 1.314; H 2.919 1.052 0.017; H 3.620 0.040 1.274; H 3.032 1.661 1.664; H 1.375 -0.055 2.272"}}, {"species": "InH3", "name": "indium trihydride", "formula": "H3In", "spin": "singlet", "starts_relaxed": {"by the learned potential": 16, "by DFT, until clearly higher": 3}, "in_PBE0-D3(BJ)": {"bonds_to_the_centre": [{"ligand": "H", "count": 3, "distances_Å": {"In–H": 1.725}, "bond_order": 0.94, "relaxed_force_constant_N_per_m": 189, "ligand's_intrinsic_charge_e": -0.18}], "angles_degrees": {"H–In–H": [120]}, "centre's_charge_e": {"intrinsic": 0.55, "Bader": 1.1}, "dipole_moment_D": 0.0, "highest_filled_level_eV": -8.17, "orbital_gap_eV": 6.27, "zero_point_energy_kJ_per_mol": 43.5, "entropy_at_298_K_J_per_mol_K": 229, "strongest_harmonic_infrared_bands_[cm⁻¹,km/mol]": [[603, 333], [622, 185], [1812, 604]], "atoms_Å": "In 0.000 0.000 0.000; H -1.164 -0.651 -1.095; H 1.631 -0.562 -0.040; H -0.467 1.212 1.135"}}, {"species": "HN=CH2", "name": "methanimine", "formula": "CH3N", "smiles": "C=N", "spin": "singlet"}], "run_times": ["search over shapes, conformers and spins, with the learned potential OrbMol-v2, 3 runs (4 to 9 atoms): 14 to 35 s each on 4 vCPUs (AMD EPYC).", "PBE0-D3(BJ) relaxations and vibrations, in the DFT code, 3 runs (4 to 9 atoms): 31 to 112 s each on 4 vCPUs (AMD EPYC).", "single points in four functionals, with PBE0's charges and bond orders, in the DFT code, 4 runs (4 to 9 atoms): 21 to 76 s each on 4 vCPUs (AMD EPYC).", "PBE0 single points without and with spin–orbit coupling, in the DFT code, 4 runs (4 to 9 atoms): 5 to 9 s each on 4 vCPUs (AMD EPYC).", "CCSD(T) in a triple-zeta basis, and MP2 in a quadruple-zeta one, in the DFT code, 2 runs (9 atoms): 19 to 27 s each on 8 vCPUs (AMD EPYC).", "CCSD(T) in a triple-zeta basis, and MP2 in a quadruple-zeta one, in the DFT code, 2 runs (4 to 5 atoms): 9 to 10 s each on 4 vCPUs (AMD EPYC).", "search for the saddle point, with the learned potential OrbMol-v2 (9 atoms): 94 s on 4 vCPUs (AMD EPYC).", "PBE0-D3(BJ) saddle search and vibrations, in the DFT code (9 atoms): 190 s on 4 vCPUs (AMD EPYC)."]}